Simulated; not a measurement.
{"formula": "Bi2ZnO4", "space_group": "P4_2/mbc", "property": "spin–orbit splittings at the band edges", "method": {"name": "r²SCAN with spin–orbit coupling", "program": "dft", "known_error": "In our tests on 11 semiconductors with no atom heavier than tellurium, r²SCAN's split-off energies were typically 5% under the measured ones (in Carrier and Wei, arXiv:cond-mat/0403409), while its gaps are usually too narrow, and its spin splittings have had only one test against measurement (Sakano et al., arXiv:1205.3005)."}, "notes": ["The bands, and so the gap, were made self-consistent with spin–orbit coupling, with no atom moved.", "The crystal has an inversion, which with time reversal keeps every level twofold, so no band's spins are split.", "Coordinates of k are in the reciprocal axes of the conventional cell."], "structure": {"cell": {"a": 8.539, "c": 6.209}, "sites": [["Bi", "8h", 0.1602, 0.1709, 0], ["Zn", "4d", 0, 0.5, 0.25], ["O", "8g", 0.1748, 0.6748, 0.25], ["O", "8h", 0.1443, 0.4125, 0]], "relaxed_in": "r²SCAN", "starting_structure": "a guess, made by putting other elements into another crystal's structure, and relaxing or resizing it with learned potentials"}, "values": {"r²SCAN_gap_without_the_coupling_eV": 2.64, "r²SCAN_gap_with_the_coupling_eV": 2.58, "valence_top_at": "near k = (0.33, 0.17, 0)", "conduction_bottom_at": "near k = (0.17, 0, 0)", "valence_spin_splitting_meV": 0, "valence_spin_splitting_coefficient_α_eV_Å": 0, "conduction_spin_splitting_meV": 0, "conduction_spin_splitting_coefficient_α_eV_Å": 0}, "ground_state": {"method": "r²SCAN", "program": "dft", "energy_above_hull_meV_per_atom": 49, "magnetic_order": "none"}, "notes_on_the_results": {"notes": ["Without the coupling, neither edge is a threefold level that lies clear of the other bands, so no split-off energy is given.", "The remaining notes are on the crystal's structure and ground state.", "Without spin–orbit coupling, a wide gap in r²SCAN of an oxide of Bi is typically within about 10% of the measured edge of absorption."]}, "run_times": {"this_property": ["r²SCAN+SOC single point with band energies (28 atoms, 24 k-points, with a search for the band edges over many further k-points): 22 s on 16 vCPUs (AMD EPYC)."]}}